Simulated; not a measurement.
{"formula": "Zr10Bi3Sb3", "space_group": "P-62m", "property": "orbital make-up of the electronic states", "method": {"name": "r²SCAN, with Löwdin's projections of the states", "program": "our DFT code", "known_error": "In our tests on 61 crystals, our DFT code and VASP agreed within 0.05 eV on a centre and 1 point on a share nine times in ten, but another choice of orbitals often changes a share by 10 to 60% of itself, and typically moves a centre by 0.1 eV, or by 0.3 for an early metal's d and 0.7 for a metal's p."}, "notes": ["Our DFT code projects the states on free atoms' orbitals, made orthogonal by Löwdin's method, and our own script averages over energy, so counts and shares are approximate.", "A shell's centre is the mean energy of the middle 80% of its filled states, over all its element's atoms, and its marks are the means around their 10% and 90% points. Its count includes its share of the bonds, so a formally empty shell has one too.", "Energies are from the Fermi level, and states are counted down to −17 eV. A shell may have gaps between its marks, so its centre is a mean and needn't be a level. Weight in a distant band can pull a mark far out, and the centre too.", "Densities of states are of both spins, and are converged to about 5%, except beside narrow peaks and in dips. Those at the Fermi level are averaged over about 0.1 eV, so beside a steep edge they take in its tail.", "The rest of the states lies in shells that aren't named, such as most elements' outer s, or in no orbital, as between the atoms. Most metals' empty p shells aren't projected on, so their neighbours' counts and shares take in part of that weight.", "These states are calculated without spin–orbit coupling, which would split Bi 6p and Sb 5p."], "values": {"filled_shells": {"Zr 4d": {"electrons_per_atom": 3.2, "centre_eV": -1.94, "lower_mark_eV": -5.5, "upper_mark_eV": -0.3}, "Bi 6s": {"electrons_per_atom": 1.6, "centre_eV": -12.09, "lower_mark_eV": -12.5, "upper_mark_eV": -9.6}, "Bi 6p": {"electrons_per_atom": 3.5, "centre_eV": -3.78, "lower_mark_eV": -5.5, "upper_mark_eV": -2.2}, "Sb 5s": {"electrons_per_atom": 1.5, "centre_eV": -10.45, "lower_mark_eV": -11.1, "upper_mark_eV": -8.7}, "Sb 5p": {"electrons_per_atom": 3.6, "centre_eV": -3.9, "lower_mark_eV": -5.4, "upper_mark_eV": -2.3}}, "states_at_the_fermi_level_per_eV_per_atom": 0.79, "mean_states_per_eV_per_atom_in_ranges_from_the_fermi_level": {"−1.5 to 0 eV": 0.78, "−0.3 to 0 eV": 0.73, "0 to 0.3 eV": 0.85, "0 to 1.5 eV": 0.72}, "shares_at_the_fermi_level_percent": {"Zr 4d": 87, "Bi 6p": 3, "Sb 5p": 2, "Bi 6s": 1, "the rest": 7}, "states_at_the_fermi_level_per_eV_per_atom_of_its_element": {"Zr 4d": 1.1, "Bi 6s": 0.028, "Bi 6p": 0.11, "Sb 5s": 0.012, "Sb 5p": 0.1}}, "structure": {"cell": {"a": 8.601, "c": 5.803}, "sites": [["Zr", "3f", 0.2182, 0, 0], ["Zr", "3g", 0.7303, 0, 0.5], ["Zr", "4h", "1/3", "2/3", 0.2565], ["Bi", "3f", 0.5995, 0, 0], ["Sb", "3g", 0.3749, 0, 0.5]], "relaxed_in": "r²SCAN", "starting_structure": "a calculated one from the Alexandria database"}, "ground_state": {"method": "r²SCAN", "program": "our DFT code", "energy_above_hull_meV_per_atom": 43, "magnetic_order": "none"}, "notes_on_the_results": {"notes": ["Within 1.5 eV of the Fermi level the density of states, per eV and atom and averaged over about 0.1 eV, is highest (1.29) at the upper end of that range. Within 1.5 eV of the Fermi level it is lowest (0.46) at +0.35 eV."]}, "run_times": {"this_property": ["Our DFT code, r²SCAN single point with density of states (16 atoms, 150 k-points, 972-point k-mesh for the density of states): 54 s on 16 vCPUs (AMD EPYC)."]}}